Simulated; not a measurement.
{"material": "amorphous SiO₂/largely crystalline HfO₂ with an oxide layer of 75% Sc and 25% Al", "family": "dipole layers between amorphous silica and largely crystalline hafnia", "design": {"dopant": "Sc", "codopant": "Al", "share": 25}, "added_cations_1e14_per_cm2": {"Al": 1.81, "Sc": 5.44}, "method": "Learned potentials made this structure. NEP89 quenched the two films, and PET-MAD relaxed them, and then, with every mass set to 25 u, melted the middle of the stack at 5000 K, held it at 3200 K for 4.5 ps, cooled it to 1400 K in 9 ps and then to 100 K, and relaxed it. r²SCAN at 500 eV (PAW, Γ point, dipole correction) then relaxed it for up to 12 steps, towards 0.12 eV/Å. Atoms tagged 0 stayed where the potentials put them, and those tagged 2 moved as one body. The undoped stacks' and crystalline oxides' values were calculated beforehand in the DFT code, with the same PAW files. A threshold shift is the vacuum step of a blank, which is the same stack with a layer of HfO₂, less this stack's.", "check_against_measurements": "This method missed its check: for six elements, differences between mean shifts were 0.32 V off, where 0.25 was allowed and predicting no change gives 0.44. That supports a large change's direction, and not its size. The other quantities are unchecked. Measured with Al alone, in other stacks: +40 mV for each 10¹⁴/cm² (Suarez-Segovia et al., IEEE Electron Device Letters), and +0.12 V for 0.56 nm of its oxide (Zheng et al., IEEE Transactions on Electron Devices, 2022). Measured with Sc alone, in other stacks: −0.05 V for a whole film of its oxide, with fixed charge taken out (Adachi et al., ECS Transactions 11(4), 157, 2007).", "limits": "There is no silicon channel, gate metal or fixed charge, and the layer was put at the interface by hand. The potentials have no explicit long-range electrostatics. PET-MAD's energies favour large dipoles more than r²SCAN's do, so it probably exaggerates differences between layers. The slab's free faces can set its gap. The melt's height is fixed by an assumed volume for each oxide, which the added thickness mostly repeats.", "note": "This is one small glass. Its step scatters from glass to glass by 0.6 to 1.2 V, depending on the layer, so only the mean of many is a prediction. A state's shares are as the DFT code divides it among the atoms, and another division would give other shares.", "zero_of_the_shifts": "The blank only adds HfO₂ to HfO₂, which should shift nothing, yet its vacuum step lies 0.26 ± 0.05 V from that of the stack with no layer, for an unknown cause. So the zero of these shifts is unsure by about that much, and those from the blank were mostly more negative than the measured ones. This layer's mean shift is negative from the blank and positive from the stack with no layer, so the calculation doesn't show which way it moves a threshold.", "threshold_shift_of_all_cells_V": {"mean": -0.063, "standard_error": 0.067, "cells": 127, "mean_from_the_stack_with_no_layer": 0.198}, "r2SCAN": {"vacuum_step_hafnia_less_silica_eV": -2.115, "slab_gap_eV": 4.133, "highest_filled_state_shares": {"O": 0.94, "Si": 0.0, "Hf": 0.05, "Sc": 0.01, "Al": 0.0}, "lowest_empty_state_shares": {"O": 0.39, "Si": 0.0, "Hf": 0.59, "Sc": 0.02, "Al": 0.0}, "threshold_shift_V": 0.219, "largest_force_left_eV_per_angstrom": 0.137, "dopants": {"Al": {"effective_coordination_number": 3.93, "oxygen_bond_angstrom": 1.78, "share_of_its_oxygens_on_Si": 0.38, "share_of_its_oxygens_on_Hf": 0.75}, "Sc": {"effective_coordination_number": 4.8, "oxygen_bond_angstrom": 2.055, "share_of_its_oxygens_on_Si": 0.52, "share_of_its_oxygens_on_Hf": 0.56}}, "Si_O_Si_bridges": 39, "oxygens_on_one_Si": 18, "O_O_bonds": 0}, "structure_from_the_learned_potentials": {"cell_angstrom": [10.5, 10.5, 29.0], "elements": "O O O O Si Si O Si Si Si Si O O Si O O O O Si O O O Si O O O Si Si O Si Si Si Si O O O O Si O O O Si O Si O O O O Si O O O O O O Si Si O Si O O O O O Si O O O O Si O O Hf O O O O O O O O O O O O O O Hf O Hf O Hf O O Hf O O O O O Hf Hf O Hf O O O O O Hf O Hf Hf Hf O Hf O Hf O Hf O O O O O O Hf Hf Hf O Hf O O O Hf Hf Hf O O O O Hf Hf O O Sc Sc Sc O O O O O O O Al O O Al Sc O Sc Sc O", "tags": "11100110101111110100100100100100010101110111101110000011010011101010010111211112112221122211221212112121222222211222121212121112221211212112111211111111111111111111", "positions_angstrom": [[1.517, 2.992, 10.395], [8.662, 8.524, 15.6], [2.394, 9.394, 13.662], [1.158, 9.436, 7.477], [10.282, 9.322, 8.283], [7.474, 8.652, 14.518], [1.969, 1.844, 12.708], [3.871, 9.848, 6.791], [9.942, 7.605, 15.956], [7.702, 5.45, 6.743], [3.791, 0.236, 9.698], [3.772, 7.171, 10.715], [1.137, 5.517, 11.253], [0.804, 9.537, 13.924], [5.253, 8.311, 12.819], [8.129, 3.728, 10.624], [6.388, 6.367, 6.544], [10.462, 9.367, 12.56], [8.786, 3.986, 9.136], [4.925, 8.612, 6.621], [10.247, 4.588, 9.302], [4.45, 1.598, 9.113], [5.206, 7.167, 7.304], [10.405, 1.058, 11.195], [5.641, 7.363, 8.869], [8.546, 9.056, 5.703], [6.125, 6.948, 12.729], [4.771, 2.083, 7.6], [7.656, 3.997, 6.008], [1.183, 4.509, 9.972], [1.164, 9.407, 5.865], [3.706, 4.853, 8.2], [9.131, 0.048, 6.106], [4.783, 5.003, 9.428], [3.899, 6.18, 7.264], [6.288, 6.435, 11.205], [9.299, 10.493, 7.736], [4.761, 4.36, 12.944], [7.35, 1.676, 12.078], [4.096, 3.516, 14.22], [9.624, 7.906, 7.823], [9.832, 10.018, 11.183], [5.458, 5.692, 13.538], [7.355, 3.256, 12.011], [4.7, 10.078, 10.878], [0.422, 7.996, 5.457], [2.369, 0.491, 10.468], [7.496, 7.333, 13.537], [5.083, 6.478, 10.088], [3.931, 3.467, 7.368], [6.352, 2.299, 7.467], [4.395, 0.877, 6.556], [0.125, 0.099, 5.4], [2.744, 9.601, 5.606], [5.528, 7.733, 17.732], [1.432, 1.608, 11.209], [9.46, 7.758, 6.187], [3.156, 9.257, 16.418], [7.792, 2.586, 6.814], [8.871, 6.288, 5.967], [3.402, 4.624, 12.106], [7.809, 3.981, 13.461], [2.525, 6.924, 13.148], [8.246, 1.367, 5.824], [5.616, 7.071, 16.238], [8.867, 2.793, 8.025], [8.275, 4.186, 17.87], [2.251, 5.004, 8.898], [7.91, 5.144, 8.348], [2.102, 5.518, 12.529], [3.472, 9.816, 8.379], [0.021, 9.329, 9.87], [0.268, 1.605, 16.298], [8.264, 9.775, 11.092], [1.506, 9.41, 23.598], [4.084, 1.139, 17.558], [0.471, 9.344, 19.634], [5.837, 2.472, 19.227], [5.649, 5.772, 19.459], [6.748, 5.911, 23.6], [5.657, 9.266, 19.786], [0.096, 8.04, 17.411], [1.82, 7.659, 21.781], [9.564, 9.414, 23.548], [9.56, 5.919, 23.555], [4.748, 1.078, 15.098], [9.521, 6.014, 15.715], [5.601, 0.662, 23.169], [4.351, 4.169, 21.587], [8.193, 5.915, 22.078], [1.747, 6.119, 16.236], [4.449, 7.533, 19.479], [4.35, 0.662, 21.582], [7.076, 4.164, 21.784], [4.521, 3.991, 19.552], [7.075, 0.663, 21.784], [3.189, 5.685, 19.944], [4.306, 5.922, 23.546], [8.516, 5.882, 19.964], [0.438, 5.994, 19.346], [5.604, 4.163, 23.172], [4.69, 0.724, 19.503], [7.074, 7.663, 21.787], [2.048, 5.536, 18.153], [1.824, 0.662, 21.78], [9.603, 0.663, 21.594], [9.562, 2.413, 23.549], [6.749, 9.413, 23.6], [1.821, 4.166, 21.775], [2.938, 9.411, 22.064], [4.307, 9.414, 23.537], [10.068, 0.838, 19.494], [7.892, 4.314, 15.42], [0.358, 0.661, 23.175], [9.602, 4.166, 21.595], [5.6, 7.662, 23.173], [3.2, 9.636, 19.683], [0.359, 4.162, 23.176], [8.055, 7.8, 18.273], [0.356, 7.66, 23.179], [8.448, 9.621, 19.904], [1.505, 5.908, 23.598], [1.141, 0.645, 17.83], [1.505, 2.415, 23.592], [6.372, 3.132, 16.247], [3.401, 2.328, 19.997], [4.351, 2.722, 16.2], [2.941, 5.913, 22.067], [8.191, 9.413, 22.076], [4.308, 2.414, 23.536], [9.836, 4.108, 19.383], [6.749, 2.413, 23.596], [4.239, 6.602, 15.675], [9.201, 1.246, 17.62], [8.193, 2.413, 22.075], [1.877, 9.302, 18.151], [2.94, 2.414, 22.062], [3.676, 4.143, 17.689], [0.478, 2.526, 19.801], [9.603, 7.66, 21.594], [9.566, 3.183, 15.547], [9.726, 7.708, 19.447], [4.934, 10.174, 16.34], [4.35, 7.662, 21.584], [2.796, 7.464, 18.318], [0.577, 4.637, 15.652], [2.661, 7.603, 15.095], [6.669, 10.399, 11.981], [5.751, 3.622, 11.948], [1.98, 2.691, 15.58], [1.438, 4.554, 13.715], [0.324, 0.254, 14.893], [6.786, 5.947, 16.26], [6.48, 0.113, 17.762], [0.558, 8.136, 14.852], [7.115, 9.253, 18.772], [0.633, 4.093, 17.639], [6.086, 8.49, 15.474], [2.36, 3.012, 13.871], [7.28, 5.944, 18.369], [7.306, 10.055, 13.845], [3.503, 8.624, 11.991], [7.476, 2.245, 18.049], [8.46, 2.358, 19.875]]}, "structure_after_r2SCAN": {"cell_angstrom": [10.5, 10.5, 29.0], "elements": "O O O O Si Si O Si Si Si Si O O Si O O O O Si O O O Si O O O Si Si O Si Si Si Si O O O O Si O O O Si O Si O O O O Si O O O O O O Si Si O Si O O O O O Si O O O O Si O O Hf O O O O O O O O O O O O O O Hf O Hf O Hf O O Hf O O O O O Hf Hf O Hf O O O O O Hf O Hf Hf Hf O Hf O Hf O Hf O O O O O O Hf Hf Hf O Hf O O O Hf Hf Hf O O O O Hf Hf O O Sc Sc Sc O O O O O O O Al O O Al Sc O Sc Sc O", "tags": "11100110101111110100100100100100010101110111101110000011010011101010010111211112112221122211221212112121222222211222121212121112221211212112111211111111111111111111", "positions_angstrom": [[1.403, 2.956, 10.371], [8.898, 8.339, 15.47], [2.638, 9.222, 13.61], [1.158, 9.436, 7.477], [10.282, 9.322, 8.283], [7.637, 8.422, 14.485], [2.104, 1.728, 12.6], [3.871, 9.848, 6.791], [10.162, 7.383, 15.832], [7.702, 5.45, 6.743], [3.779, 0.237, 9.684], [3.883, 7.003, 10.746], [1.207, 5.46, 11.262], [1.057, 9.341, 13.878], [5.469, 8.251, 12.673], [8.222, 3.575, 10.602], [6.388, 6.367, 6.544], [10.693, 9.203, 12.526], [8.786, 3.986, 9.136], [4.925, 8.612, 6.621], [10.227, 4.648, 9.301], [4.45, 1.598, 9.113], [5.206, 7.167, 7.304], [10.4, 0.969, 11.293], [5.641, 7.363, 8.869], [8.546, 9.056, 5.703], [6.334, 6.874, 12.573], [4.771, 2.083, 7.6], [7.656, 3.997, 6.008], [1.164, 4.493, 9.95], [1.164, 9.407, 5.865], [3.706, 4.853, 8.2], [9.131, 0.048, 6.106], [4.849, 4.938, 9.366], [3.899, 6.18, 7.264], [6.466, 6.344, 11.063], [9.299, 10.493, 7.736], [4.924, 4.285, 12.821], [7.299, 1.496, 12.043], [4.354, 3.385, 14.085], [9.624, 7.906, 7.823], [9.893, 9.905, 11.268], [5.617, 5.643, 13.375], [7.419, 3.068, 11.933], [4.658, 10.05, 10.878], [0.422, 7.996, 5.457], [2.311, 0.486, 10.337], [7.73, 7.268, 13.331], [5.184, 6.384, 10.042], [3.931, 3.467, 7.368], [6.352, 2.299, 7.467], [4.395, 0.877, 6.556], [0.125, 0.099, 5.4], [2.744, 9.601, 5.606], [5.872, 7.156, 17.63], [1.413, 1.554, 11.164], [9.46, 7.758, 6.187], [3.578, 8.895, 16.28], [7.792, 2.586, 6.814], [8.871, 6.288, 5.967], [3.532, 4.475, 12.01], [7.904, 3.716, 13.385], [2.725, 6.737, 13.126], [8.246, 1.367, 5.824], [5.818, 6.576, 16.112], [8.867, 2.793, 8.025], [8.522, 3.756, 17.679], [2.251, 5.004, 8.898], [7.91, 5.144, 8.348], [2.247, 5.37, 12.469], [3.472, 9.816, 8.379], [-0.024, 9.304, 9.874], [0.615, 1.412, 16.248], [8.332, 9.592, 11.392], [1.831, 8.978, 23.403], [4.471, 0.765, 17.324], [0.813, 8.932, 19.492], [6.159, 2.028, 19.1], [5.964, 5.313, 19.355], [7.074, 5.48, 23.406], [5.978, 8.861, 19.553], [0.367, 7.776, 17.269], [2.146, 7.228, 21.586], [9.889, 8.983, 23.354], [9.885, 5.487, 23.361], [4.78, 0.806, 14.786], [9.739, 5.815, 15.608], [5.926, 0.23, 22.975], [4.676, 3.737, 21.393], [8.518, 5.483, 21.884], [1.929, 5.801, 16.129], [4.734, 7.113, 19.293], [4.676, 0.23, 21.388], [7.402, 3.732, 21.59], [4.846, 3.56, 19.374], [7.4, 0.231, 21.59], [3.483, 5.266, 19.754], [4.632, 5.49, 23.351], [8.823, 5.456, 19.772], [0.719, 5.572, 19.109], [5.93, 3.732, 22.978], [4.995, 0.302, 19.292], [7.4, 7.232, 21.593], [2.344, 5.112, 17.967], [2.149, 0.23, 21.586], [9.928, 0.232, 21.4], [9.888, 1.981, 23.355], [7.075, 8.982, 23.406], [2.146, 3.734, 21.58], [3.264, 8.979, 21.87], [4.633, 8.983, 23.343], [10.409, 0.427, 19.323], [8.045, 3.825, 15.343], [0.683, 0.23, 22.981], [9.927, 3.734, 21.401], [5.926, 7.231, 22.979], [3.517, 9.208, 19.512], [0.684, 3.731, 22.982], [8.371, 7.378, 18.068], [0.681, 7.229, 22.984], [8.762, 9.196, 19.694], [1.83, 5.476, 23.404], [1.491, 0.286, 17.697], [1.831, 1.984, 23.397], [6.607, 2.627, 16.108], [3.712, 1.892, 19.801], [4.498, 2.37, 15.998], [3.266, 5.482, 21.873], [8.516, 8.982, 21.882], [4.633, 1.982, 23.342], [10.104, 3.681, 19.187], [7.074, 1.981, 23.402], [4.401, 6.128, 15.639], [9.541, 0.893, 17.476], [8.518, 1.981, 21.881], [2.198, 8.934, 17.988], [3.265, 1.983, 21.868], [3.953, 3.74, 17.544], [0.785, 2.133, 19.628], [9.928, 7.228, 21.4], [9.823, 2.862, 15.373], [10.04, 7.312, 19.25], [5.306, 9.902, 15.96], [4.675, 7.23, 21.39], [3.074, 7.061, 18.141], [0.691, 4.419, 15.483], [2.904, 7.283, 15.064], [6.645, 10.218, 12.1], [5.873, 3.565, 11.784], [2.345, 2.418, 15.436], [1.627, 4.356, 13.635], [0.609, 0.054, 14.846], [6.989, 5.458, 16.086], [6.826, -0.315, 17.494], [0.811, 7.92, 14.768], [7.431, 8.84, 18.54], [0.903, 3.621, 17.422], [6.278, 7.977, 15.369], [2.623, 2.858, 13.734], [7.547, 5.542, 18.208], [7.145, 9.898, 14.137], [3.632, 8.509, 11.938], [7.751, 1.778, 17.871], [8.77, 1.938, 19.697]]}, "run_times": ["melt and quench of 2 cells with the learned potential PET-MAD, 64 runs (164 atoms): 2,057 to 5,938 s each on 4 vCPUs (AMD EPYC, Intel Xeon).", "r²SCAN relaxation, 128 runs (164 atoms): 103 to 852 s each on 16 vCPUs (AMD EPYC, Intel Xeon).", "HSE06 single point, 4 runs (164 atoms): 403 to 654 s each on 16 vCPUs (AMD EPYC)."]}